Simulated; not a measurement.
{"series": "Guests making the same hops into vacancies of amorphous Ta₂N, in which only the guest changes", "guest": "Re", "host": "amorphous Ta₂N", "what": "One Re atom on a site of Ta, hopping into a vacancy of that site's element beside it. A real glass needn't diffuse by vacancies, which can close up, above all when it's warm.", "method": "Plane-wave PAW DFT in our DFT code, in neutral cells at the host's own lattice, with a Gaussian smearing of 0.1 eV and no vibrational terms. r²SCAN relaxed the atoms to about 0.025 eV/Å, and ran climbing-image elastic bands to 0.06, at the one k-point (¼, ¼, ¼) and without the program's default test that a top has only one unstable direction. Its energies are single points with a search for lower electronic states, on a shifted 2×2×2 mesh, with a smooth cutoff centred on 510 eV, and are extrapolated to no smearing. PBEsol and RPBE have the same structures, scaled to the host's volume in that functional, with no relaxation or search of their own, so a very low barrier can come out negative. They start from r²SCAN's state, or for a foreign guest from V to Ni afresh, with a moment on it.", "search": "The learned potential PET-MAD-S 1.6 tried 24 random vacancies, each with up to three of its nearest like atoms. 23 stayed open at both ends of a hop with a barrier, and each took its easiest such hop. r²SCAN ran 12 of them for the host's own atom, and these are among those that it confirmed. So they aren't a fair sample of all its sites, and probably favour that atom over a guest. A guest starts from that atom's band. The potential also relaxed three bowed paths for it, and r²SCAN ran the lowest that went another way, if that was about as low. Other neighbours' hops, and the vacancy's way back round the guest, weren't tried.", "definitions": "The substitution energy is that of exchanging a host atom for the guest, with both elements as reservoirs. It and the binding count from any lower state to which the host relaxed once its atom was put back (host_settled_by_eV). A vacancy's formation energy is against its own element too. The binding is positive where the guest makes the vacancy cheaper to form. The barrier is the path's top over its start. The activation over the host's own atom is the guest's barrier, less that atom's on the same hop and less the binding. An element's reference is its crystal, relaxed in each functional: hexagonal close-packed Re; body-centred cubic Ta. A rate is (kT/h) exp(−barrier/kT), with that prefactor assumed, for a guest that is already at the start. It ignores the hop back, and so is no rate of diffusion. Neighbours lie within 0.45 Å of the sum of the two covalent radii. Charges and volumes are Bader's, and are null where the program warned of unstable basins at or beside the guest, and for Be, whose charges proved erratic. Moments are Hirshfeld's, and in a host that is otherwise no magnet a small one on the cell alone may be an artefact. atoms_near lists those within 3.6 Å of the guest, by their x, y and z from it in Å. band is at the one k-point, and gives each image's distance of the guest from its start in Å, and its energy in eV. Of the other bands, an unfinished one was usually stopped as too high, so its top is no saddle, and one to no well ends under 0.05 eV below its top. band's_warnings are the program's own codes. estimated_change_at_a_relaxed_volume_eV comes from the pressures and the bulk modulus, and isn't included in any value.", "lab_check": "This sort of host hasn't been checked. In metallic glasses, changes between guests in the main method's mean activation over the host's own atom missed those in measured activation energies of diffusion by 105% of their size.", "known_errors": "Sites differ, and one guest's barriers in one host scatter by a median 60% of their mean. A missed path leaves a barrier too high. Twice as many bowed paths from another seed moved 48 barriers by a mean of 0.000 eV (0.0% of their mean size). Going from the one k-point to the mesh moved 1309 barriers of voids and vacancies by a mean of 0.05 eV (5% of their mean size), and a 3×3×3 mesh then moved 16 voids' barriers by a mean of 0.02 eV (1% of their mean size). VASP's r²SCAN, on the same structures, differed from 23 barriers by a mean of 0.005 eV (0.5% of their mean size). The test of a top's order left 13 voids' barriers unchanged, 12 of them in metallic glasses. Three more, in trial cells of nitrides, gave no comparison, as the repeat found a lower start. No larger cell was tried.", "the_host": {"cells": "3 periodic cells with no surface, chosen from four or five for a low energy and no strong Bragg peak, though so small a cell can be partly ordered or demixed. Learned potentials quenched them from the melt (NEP89, under 1 GPa, at about 600 K/ps; PET-MAD-S 1.6 at about 3000 K/ps), with springs to keep hot anions from pairing. The learned PET-MAD-S 1.6 annealed each briefly and kept whichever of 460 or more local disturbances, swaps of unlike atoms among them, lowered it, and r²SCAN relaxed it to about zero stress. Such a glass can still settle further, and a deposited film can be more porous, less pure or crystalline.", "atoms_in_a_cell": {"N": 36, "Ta": 72}, "in_r²SCAN_without_spin": {"density_g_cm3": 14.87, "one_cell's_rough_bulk_modulus_GPa": 240, "states_at_the_Fermi_level_per_eV_and_atom": 0.42, "mean_Bader_charges_e": {"N": -1.76, "Ta": 0.88}}}, "over_the_hops": {"on_Ta_sites": {"substitution_energy_eV": {"count": 4, "mean": {"r²SCAN": 1.36, "PBEsol": 1.37, "RPBE": 1.31}, "r²SCAN's_range": [0.7, 2.39], "r²SCAN's_standard_error": 0.38, "methods'_agreement_beyond_0.05_eV": {"on_each_member's_sign": {"agree": 4, "disagree": 0}, "on_each_pair's_order": {"agree": 6, "disagree": 0}}}, "binding_to_the_vacancy_eV": {"count": 4, "mean": {"r²SCAN": -0.11, "PBEsol": -0.15, "RPBE": -0.12}, "r²SCAN's_range": [-0.45, 0.2], "r²SCAN's_standard_error": 0.14, "methods'_agreement_beyond_0.05_eV": {"on_each_member's_sign": {"agree": 3, "disagree": 0, "too_close_to_tell": 1}, "on_each_pair's_order": {"agree": 6, "disagree": 0}}}, "barrier_eV": {"count": 4, "mean": {"r²SCAN": 0.53, "PBEsol": 0.45, "RPBE": 0.48}, "r²SCAN's_range": [0.1, 0.75], "r²SCAN's_standard_error": 0.14, "methods'_agreement_beyond_0.05_eV": {"on_each_member's_sign": {"agree": 4, "disagree": 0}, "on_each_pair's_order": {"agree": 3, "disagree": 3}}}, "activation_over_the_host's_own_atom_eV": {"count": 4, "mean": {"r²SCAN": -0.03, "PBEsol": -0.08, "RPBE": -0.06}, "r²SCAN's_range": [-0.43, 0.14], "r²SCAN's_standard_error": 0.13, "methods'_agreement_beyond_0.05_eV": {"on_each_member's_sign": {"agree": 2, "disagree": 0, "too_close_to_tell": 2}, "on_each_pair's_order": {"agree": 4, "disagree": 0, "too_close_to_tell": 2}}}}}, "hops": [{"hop": 1, "cell": 1, "between_sites_of": "Ta", "barrier_eV": {"r²SCAN": 0.63, "PBEsol": 0.61, "RPBE": 0.51}, "end_over_start_eV": {"r²SCAN": -1.59, "PBEsol": -1.31}, "substitution_energy_eV": {"r²SCAN": 0.87, "PBEsol": 0.87, "RPBE": 0.85}, "binding_to_the_vacancy_eV": {"r²SCAN": 0.2, "PBEsol": 0.09, "RPBE": 0.12}, "activation_over_the_host's_own_atom_eV": {"r²SCAN": 0.13, "PBEsol": 0.06, "RPBE": 0.04}, "barrier_of_the_host's_own_atom_eV": {"r²SCAN": 0.29, "PBEsol": 0.47, "RPBE": 0.35}, "vacancy's_formation_energy_with_no_guest_eV": {"r²SCAN": 2.66, "PBEsol": 2.77, "RPBE": 2.37}, "log10_of_the_hop's_rate_per_s": {"100 °C": {"r²SCAN": 4.4, "PBEsol": 4.6, "RPBE": 6.0, "spread": 1.6}, "400 °C": {"r²SCAN": 8.5, "PBEsol": 8.6, "RPBE": 9.3, "spread": 0.8}}, "in_r²SCAN": {"with_no_vacancy": {"distance_from_the_site_Å": 0.1, "neighbours": {"N": {"count": 3, "shortest_Å": 2.03, "mean_Å": 2.07}, "Ta": {"count": 9, "shortest_Å": 2.73, "mean_Å": 2.94}}, "charge_e": 0.07, "volume_Å³": 18.1, "moment_μB": 0.0}, "at_the_start": {"neighbours": {"N": {"count": 3, "shortest_Å": 2.02, "mean_Å": 2.06}, "Ta": {"count": 8, "shortest_Å": 2.65, "mean_Å": 2.93}}, "charge_e": 0.21, "volume_Å³": 19.7, "moment_μB": 0.0, "atoms_near": "N 1.02 0.99 -1.43; N 0.29 -1.04 1.74; N -1.40 0.18 -1.58; Ta 1.60 -2.06 0.46; Ta -2.76 -0.34 -0.13; Ta -1.33 0.45 2.44; Ta -0.86 2.26 -1.51; Ta 0.12 -0.62 -2.80; N 1.59 -1.76 -1.79; Ta -1.42 -2.31 1.39; Ta 1.74 0.09 2.68; Ta 2.90 -0.14 -1.34; N -2.84 1.24 1.26; N 0.35 1.50 3.22"}, "at_the_top": {"neighbours": {"N": {"count": 3, "shortest_Å": 2.01, "mean_Å": 2.13}, "Ta": {"count": 9, "shortest_Å": 2.63, "mean_Å": 3.06}}, "charge_e": 0.33, "volume_Å³": 18.2, "moment_μB": 0.6, "cell's_moment_μB": 0.7, "moment's_size_in_each_method_μB": {"r²SCAN": 0.6, "PBEsol": 0.0, "RPBE": 0.0}, "atoms_near": "N 0.07 -0.18 -2.00; N -0.62 -1.78 0.91; N -0.60 0.49 2.16; Ta 2.50 0.77 0.29; Ta 0.93 -1.09 2.32; N 1.17 2.32 0.96; Ta -1.76 1.08 -1.95; Ta 2.02 -1.18 -1.92; Ta -2.24 -0.68 1.93; Ta 0.72 -3.01 0.01; Ta 0.60 3.12 -0.77; N -2.40 -0.92 -2.18; Ta 1.02 1.69 2.83; N 2.30 2.00 -1.65; Ta 0.96 1.35 -3.09"}, "moving_most_across_the_top": "the guest", "at_the_end": {"neighbours": {"N": {"count": 2, "shortest_Å": 2.14, "mean_Å": 2.18}, "Ta": {"count": 10, "shortest_Å": 2.52, "mean_Å": 3.01}}, "charge_e": -0.79, "volume_Å³": 20.9, "moment_μB": 0.0}, "jump_Å": 4.11, "neighbours_left_behind": 9, "other_atoms_that_moved_over_1_Å": [], "band": [[0.0, 0.0], [0.4, 0.33], [0.9, 0.42], [1.1, 0.31], [1.5, 0.58], [1.9, 0.18], [2.0, 0.04], [2.3, 0.33], [2.8, -0.7], [3.3, -1.16], [4.1, -1.63]], "moved_with_spin": false, "rise_in_the_cell's_pressure_from_start_to_top_GPa": -0.18, "estimated_change_at_a_relaxed_volume_eV": {"barrier": -0.01}}}, {"hop": 2, "cell": 1, "between_sites_of": "Ta", "barrier_eV": {"r²SCAN": 0.75, "PBEsol": 0.5, "RPBE": 0.67}, "end_over_start_eV": {"r²SCAN": -0.6, "PBEsol": -0.79, "RPBE": -0.62}, "substitution_energy_eV": {"r²SCAN": 1.5, "PBEsol": 1.59, "RPBE": 1.45}, "binding_to_the_vacancy_eV": {"PBEsol": 0.02, "RPBE": 0.05}, "activation_over_the_host's_own_atom_eV": {"r²SCAN": -0.43, "PBEsol": -0.61, "RPBE": -0.53}, "barrier_of_the_host's_own_atom_eV": {"r²SCAN": 1.17, "PBEsol": 1.09, "RPBE": 1.15}, "vacancy's_formation_energy_with_no_guest_eV": {"PBEsol": 1.79, "RPBE": 1.34}, "log10_of_the_hop's_rate_per_s": {"100 °C": {"r²SCAN": 2.7, "PBEsol": 6.1, "RPBE": 3.8, "spread": 3.4}, "400 °C": {"r²SCAN": 7.5, "PBEsol": 9.4, "RPBE": 8.1, "spread": 1.9}}, "in_r²SCAN": {"with_no_vacancy": {"distance_from_the_site_Å": 0.5, "neighbours": {"N": {"count": 3, "shortest_Å": 2.01, "mean_Å": 2.04}, "Ta": {"count": 10, "shortest_Å": 2.53, "mean_Å": 3.02}}, "charge_e": 0.36, "volume_Å³": 15.8, "moment_μB": 0.0}, "at_the_start": {"neighbours": {"N": {"count": 3, "shortest_Å": 1.95, "mean_Å": 2.03}, "Ta": {"count": 9, "shortest_Å": 2.57, "mean_Å": 3.04}}, "charge_e": 0.42, "volume_Å³": 17.7, "moment_μB": 0.0, "atoms_near": "N 1.92 0.19 0.30; N -1.41 1.46 0.41; N -1.57 -1.31 -0.31; Ta -0.51 1.92 -1.63; Ta -1.31 -1.54 1.75; N -0.62 0.05 2.84; Ta -0.11 -2.79 -0.82; Ta 2.36 -1.71 -0.12; Ta -2.10 -0.26 -2.03; Ta 2.15 2.04 -0.52; Ta -0.27 3.13 0.90; Ta 2.73 0.61 2.11"}, "at_the_top": {"neighbours": {"N": {"count": 3, "shortest_Å": 1.94, "mean_Å": 2.1}, "Ta": {"count": 6, "shortest_Å": 2.61, "mean_Å": 2.76}}, "charge_e": 0.35, "volume_Å³": 16.7, "moment_μB": 0.0, "atoms_near": "N 1.64 0.53 0.90; N -1.72 -1.06 -0.02; N -1.37 1.72 0.82; Ta -0.57 2.24 -1.21; Ta -0.20 -2.61 -0.49; Ta -1.27 -1.12 2.06; N -0.35 -1.23 -2.36; Ta 2.38 -1.31 0.31; Ta -2.23 0.07 -1.74; Ta 2.06 2.26 -0.09; N -0.62 0.37 3.27; N 2.79 -1.08 -1.73"}, "moving_most_across_the_top": "the guest", "at_the_end": {"neighbours": {"N": {"count": 3, "shortest_Å": 1.96, "mean_Å": 2.11}, "Ta": {"count": 9, "shortest_Å": 2.58, "mean_Å": 2.96}}, "charge_e": 0.1, "volume_Å³": 17.8, "moment_μB": 0.0}, "jump_Å": 2.15, "neighbours_left_behind": 6, "other_atoms_that_moved_over_1_Å": [], "band": [[0.0, 0.0], [0.1, 0.13], [0.5, 0.76], [0.7, 0.63], [1.1, -0.18], [1.6, -0.8], [2.0, -0.92], [2.1, -0.65], [2.1, -0.62]], "band's_warnings": ["neb_end_point"], "moved_with_spin": false, "rise_in_the_cell's_pressure_from_start_to_top_GPa": -1.02, "estimated_change_at_a_relaxed_volume_eV": {"barrier": -0.05}}}, {"hop": 3, "cell": 2, "between_sites_of": "Ta", "barrier_eV": {"r²SCAN": 0.63, "PBEsol": 0.56, "RPBE": 0.68}, "end_over_start_eV": {"r²SCAN": 0.42, "PBEsol": 0.31, "RPBE": 0.51}, "substitution_energy_eV": {"r²SCAN": 0.7, "PBEsol": 0.76, "RPBE": 0.67}, "binding_to_the_vacancy_eV": {"r²SCAN": -0.23, "PBEsol": -0.16, "RPBE": -0.25}, "activation_over_the_host's_own_atom_eV": {"r²SCAN": 0.14, "PBEsol": 0.14, "RPBE": 0.21}, "barrier_of_the_host's_own_atom_eV": {"r²SCAN": 0.72, "PBEsol": 0.58, "RPBE": 0.71}, "vacancy's_formation_energy_with_no_guest_eV": {"r²SCAN": 1.71, "PBEsol": 1.98, "RPBE": 1.4}, "log10_of_the_hop's_rate_per_s": {"100 °C": {"r²SCAN": 4.4, "PBEsol": 5.4, "RPBE": 3.7, "spread": 1.7}, "400 °C": {"r²SCAN": 8.4, "PBEsol": 9.0, "RPBE": 8.0, "spread": 1.0}}, "in_r²SCAN": {"with_no_vacancy": {"distance_from_the_site_Å": 0.2, "neighbours": {"N": {"count": 2, "shortest_Å": 2.1, "mean_Å": 2.19}, "Ta": {"count": 9, "shortest_Å": 2.59, "mean_Å": 2.9}}, "charge_e": -0.68, "volume_Å³": 20.2, "moment_μB": 0.0}, "at_the_start": {"neighbours": {"N": {"count": 2, "shortest_Å": 2.15, "mean_Å": 2.18}, "Ta": {"count": 8, "shortest_Å": 2.64, "mean_Å": 2.98}}, "charge_e": -0.46, "volume_Å³": 22.1, "moment_μB": 0.0, "atoms_near": "N -0.44 1.93 0.86; N 1.17 -1.15 -1.48; Ta -2.11 -1.58 0.08; Ta -0.21 -1.12 2.41; Ta 1.42 -2.49 0.05; Ta -2.59 1.18 0.74; Ta -0.20 2.54 -1.54; Ta 2.59 0.46 -1.52; Ta -2.32 0.35 -2.18; N -1.93 -1.72 -1.94; N -2.23 2.21 -1.08; N 0.48 0.62 3.40; Ta 0.42 -0.75 -3.38"}, "at_the_top": {"neighbours": {"N": {"count": 3, "shortest_Å": 2.16, "mean_Å": 2.41}, "Ta": {"count": 11, "shortest_Å": 2.67, "mean_Å": 3.16}}, "charge_e": -0.29, "volume_Å³": 21.2, "moment_μB": 0.0, "atoms_near": "N -1.69 1.33 -0.20; N -0.87 -0.06 2.24; N 1.75 2.00 -0.10; Ta 1.04 -0.45 -2.41; Ta 1.05 -1.03 2.33; Ta -0.24 2.74 0.38; Ta -1.60 -1.90 1.27; Ta 2.58 -1.94 -0.22; Ta 2.48 1.41 1.73; Ta 0.18 -3.16 -1.04; Ta -2.46 1.42 1.83; Ta -1.52 1.81 -2.43; Ta 3.21 0.91 -1.12; N 0.04 -2.23 -2.80; N 3.06 -0.85 1.67; Ta 1.22 2.76 -1.96"}, "moving_most_across_the_top": "the guest", "at_the_end": {"neighbours": {"N": {"count": 3, "shortest_Å": 2.13, "mean_Å": 2.28}, "Ta": {"count": 11, "shortest_Å": 2.64, "mean_Å": 3.12}}, "charge_e": -0.14, "volume_Å³": 20.2, "moment_μB": 0.0}, "jump_Å": 2.23, "neighbours_left_behind": 5, "other_atoms_that_moved_over_1_Å": [], "band": [[0.0, 0.0], [0.2, 0.26], [0.6, 0.14], [0.8, 0.04], [1.2, 0.41], [1.5, 0.51], [1.9, 0.68], [2.2, 0.51]], "moved_with_spin": false, "rise_in_the_cell's_pressure_from_start_to_top_GPa": -0.7, "estimated_change_at_a_relaxed_volume_eV": {"barrier": -0.04}}}, {"hop": 4, "cell": 3, "between_sites_of": "Ta", "barrier_eV": {"r²SCAN": 0.1, "PBEsol": 0.14, "RPBE": 0.07}, "end_over_start_eV": {"r²SCAN": -4.02, "PBEsol": -3.37, "RPBE": -3.88}, "substitution_energy_eV": {"r²SCAN": 2.39, "PBEsol": 2.26, "RPBE": 2.28}, "binding_to_the_vacancy_eV": {"r²SCAN": -0.45, "PBEsol": -0.55, "RPBE": -0.42}, "activation_over_the_host's_own_atom_eV": {"r²SCAN": 0.05, "PBEsol": 0.08, "RPBE": 0.02}, "barrier_of_the_host's_own_atom_eV": {"r²SCAN": 0.5, "PBEsol": 0.61, "RPBE": 0.48}, "vacancy's_formation_energy_with_no_guest_eV": {"PBEsol": 2.78, "RPBE": 2.59}, "log10_of_the_hop's_rate_per_s": {"100 °C": {"r²SCAN": 11.5, "PBEsol": 11.0, "RPBE": 11.9, "spread": 0.9}, "400 °C": {"r²SCAN": 12.4, "PBEsol": 12.1, "RPBE": 12.6, "spread": 0.5}}, "in_r²SCAN": {"with_no_vacancy": {"distance_from_the_site_Å": 0.1, "neighbours": {"N": {"count": 5, "shortest_Å": 2.11, "mean_Å": 2.19}, "Ta": {"count": 9, "shortest_Å": 2.75, "mean_Å": 3.03}}, "charge_e": 0.71, "volume_Å³": 15.2, "moment_μB": 0.0}, "at_the_start": {"neighbours": {"N": {"count": 5, "shortest_Å": 2.11, "mean_Å": 2.19}, "Ta": {"count": 8, "shortest_Å": 2.71, "mean_Å": 3.04}}, "charge_e": 0.82, "volume_Å³": 16.3, "moment_μB": 0.0}, "at_the_top": {"neighbours": {"N": {"count": 4, "shortest_Å": 2.04, "mean_Å": 2.16}, "Ta": {"count": 8, "shortest_Å": 2.61, "mean_Å": 3.13}}, "charge_e": 0.71, "volume_Å³": 18.3, "moment_μB": 0.0, "atoms_near": "N -1.71 1.11 -0.02; N -0.77 -1.97 0.05; N 0.99 1.93 -0.30; N 2.01 -0.41 -1.00; Ta 2.43 0.70 0.64; Ta -2.61 -0.87 0.54; N -0.79 -0.87 -2.77; Ta -1.45 1.92 1.99; Ta -0.65 3.00 -0.86; Ta -2.17 1.03 -2.15; Ta 1.43 -1.33 -2.66; Ta 0.93 -3.19 0.65; Ta -0.82 -2.77 -1.86"}, "moving_most_across_the_top": "the guest", "at_the_end": {"neighbours": {"N": {"count": 1, "shortest_Å": 2.11, "mean_Å": 2.11}, "Ta": {"count": 10, "shortest_Å": 2.64, "mean_Å": 2.92}}, "charge_e": -1.07, "volume_Å³": 22.0, "moment_μB": 0.0}, "jump_Å": 2.81, "neighbours_left_behind": 9, "other_atoms_that_moved_over_1_Å": [], "band": [[0.0, 0.0], [0.7, 0.13], [1.4, -0.55], [1.6, -0.88], [2.5, -3.19], [2.8, -4.05], [2.8, -3.87]], "band's_warnings": ["neb_end_point"], "moved_with_spin": false, "rise_in_the_cell's_pressure_from_start_to_top_GPa": 0.03, "estimated_change_at_a_relaxed_volume_eV": {"barrier": 0.0}}}], "run_times": ["r²SCAN relaxations and elastic bands in our DFT code, for a hop into a vacancy, 4 runs (107 atoms): 40 to 65 s each on one H200.", "searches for lower electronic states, and single points in r²SCAN, PBEsol and RPBE, in our DFT code, 6 runs (107 to 108 atoms): 59 to 171 s each on one H200.", "a search for paths on the learned potential PET-MAD-S 1.6, 4 runs (107 atoms): 368 to 730 s each on 4 vCPUs (AMD EPYC).", "r²SCAN relaxations and elastic bands in our DFT code, for a hop into a vacancy, 4 runs (107 atoms): 967 to 1,796 s each on 16 vCPUs (AMD EPYC, AMD EPYC 9R45, Intel Xeon 6975P-C, Intel Xeon Platinum 8488C).", "searches for lower electronic states, and single points in r²SCAN, PBEsol and RPBE, in our DFT code, 8 runs (107 to 108 atoms): 1,793 to 9,913 s each on 16 vCPUs (AMD EPYC, AMD EPYC 9755, Intel Xeon, Intel Xeon 6975P-C).", "r²SCAN relaxations in our DFT code, of a guest on the host's site, 4 runs (108 atoms): 191 to 297 s each on 8 vCPUs (AMD EPYC).", "r²SCAN relaxation of an element's crystal in our DFT code, 2 runs (1 to 2 atoms): 11 to 13 s each on 8 vCPUs (AMD EPYC).", "PBEsol relaxation of an element's crystal in our DFT code, 2 runs (1 to 2 atoms): 8 to 9 s each on 8 vCPUs (AMD EPYC).", "RPBE relaxation of an element's crystal in our DFT code, 2 runs (1 to 2 atoms): 9 to 10 s each on 8 vCPUs (AMD EPYC).", "searches for lower electronic states, and single points in r²SCAN, PBEsol and RPBE, in our DFT code (108 atoms): 56 s on one H100."]}